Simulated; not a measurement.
{"formula": "W2O3(PO4)2", "space_group": "Pnma", "property": "point defect", "of": {"defect": "interstitial W"}, "method": {"name": "DD-RSH-CAM supercell at one k-point, with the atoms held where r²SCAN left them after a search in PBEsol, and corrected for its size", "program": "VASP 6.6.1, with our DFT code for the band gap and the permittivities, and pydefect 0.10.1 for the correction"}, "notes": ["Charges from +6 to 0 were calculated, in a supercell of 120 atoms whose images lie 10.2 Å apart. There, at one mean-value k-point, away from Γ, VASP relaxed 20 defect structures with PBEsol, and then, with r²SCAN, the best at each charge that the defect held. A relaxation stops, often at its first step in the second functional, once it is predicted to gain under 4 meV more in the first or 8 meV in the second, and that gain is counted. One that runs out of steps may have up to 50 meV left. The size correction (after Kumagai and Oba) uses a static permittivity of 11.0 to 12.2 by axis.", "Each charge's spin was chosen at a k-point that splits degenerate levels, and in PBEsol unless another came close there, so a higher one may be the true one. Only its likeliest places were calculated, so a lower one may have been missed. Only the nearest neighbours are listed, so longer bonds may be left out.", "The remaining notes are on the crystal's structure and ground state.", "The gap in r²SCAN is typically 20 to 30% too narrow, by our tests."], "caution": "Some of these results are doubtful; see the notes after them.", "structure": {"cell": {"a": 15.841, "b": 6.256, "c": 8.019}, "sites": [["W", "4c", 0.0606, 0.25, 0.2356], ["W", "4c", 0.1975, 0.25, 0.597], ["P", "4c", 0.2449, 0.25, 0.003], ["P", "4c", 0.4153, 0.25, 0.5915], ["O", "4c", 0.1043, 0.25, 0.6985], ["O", "4c", 0.1525, 0.25, 0.0399], ["O", "4c", 0.157, 0.25, 0.376], ["O", "4c", 0.2617, 0.25, 0.8148], ["O", "4c", 0.3278, 0.25, 0.5176], ["O", "4c", 0.4813, 0.25, 0.453], ["O", "4c", 0.4881, 0.25, 0.1097], ["O", "8d", 0.0683, 0.5556, 0.206], ["O", "8d", 0.2095, 0.556, 0.5818]], "relaxed_in": "r²SCAN", "starting_structure": "a calculated one from the Materials Project"}, "values": {"host_band_gap_eV": 5.74, "stable_charges": null, "transition_levels": [{"charges": "+6/+5", "above_valence_band_eV": null, "below_conduction_band_eV": null}, {"charges": "+5/+4", "above_valence_band_eV": null, "below_conduction_band_eV": null}, {"charges": "+4/+3", "above_valence_band_eV": null, "below_conduction_band_eV": null}, {"charges": "+3/+1", "above_valence_band_eV": null, "below_conduction_band_eV": null}, {"charges": "+1/0", "above_valence_band_eV": null, "below_conduction_band_eV": null}]}, "ground_state": {"method": "r²SCAN", "program": "our DFT code", "energy_above_hull_meV_per_atom": 0, "magnetic_order": "none"}, "notes_on_the_results": {"notes": ["VASP then ran DD-RSH-CAM on seven of the defect's structures and on the perfect cell, with the atoms held. Those are the states that were stable in r²SCAN or might become so, with any other spin that lay lowest in PBEsol but that neither of the two could hold, and the hybrid hasn't tested any other charge. The valence-band top is the perfect cell's highest level, moved by r²SCAN's step from its k-point to the true top, and the gap of 5.7 eV is DD-RSH-CAM's by our DFT code. These values leave out spin–orbit coupling, which hardly changes the ground state's gap. DD-RSH-CAM's share of exact exchange falls from 100% at short range to 28% at long range, which is the inverse of the crystal's electronic permittivity, and is half way between at 0.4 Å. Where a band edge is made of d levels whose shell isn't full, DD-RSH-CAM's gap can be far too wide: by 1 to 3 eV in the monoxides from MnO to NiO (Liu et al., 2020, J. Phys.: Condens. Matter 32, 015502). In our tests it is 0.7 eV too wide in TiO₂, whose shell is empty, and in LiCoO₂, whose cobalt has no moment, it is 6.5 eV where HSE06 gives 4.2.", "As the Fermi level rises through the gap, the defect's charge seems to go from +6 to +5, then +4, then +3, then +1, then 0. (+6/+5) isn't settled, and came out 2.48 eV above the valence-band top and 3.26 eV below the conduction-band bottom. (+5/+4) isn't settled, and came out 2.78 eV above the valence-band top and 2.96 eV below the conduction-band bottom. (+4/+3) isn't settled, and came out 3.46 eV above the valence-band top and 2.28 eV below the conduction-band bottom. (+3/+1) isn't settled, and came out 4.28 eV above the valence-band top and 1.46 eV below the conduction-band bottom. It takes more than one electron at once (negative U), and there the charge +2 lies 0.32 eV higher. (+1/0) isn't settled: at a charge of 0, a further electron may well be held like the one before it, but this method can't show by how much. It isn't known whether the defect can turn negative.", "Counting from the valence-band top, the study from r²SCAN's energies, in HSE06's gap of 4.0 eV, has (+6/+5) at 1.78 eV; (+5/+4) at 2.16 eV; (+4/+3) at 2.60 eV; (+3/+2) at 3.63 eV; (+2/+1) at 3.65 eV; (+1/0) not settled. That puts (+6/+5) 2.18 eV, (+5/+4) 1.80 eV, (+4/+3) 1.36 eV, (+3/+2) 0.33 eV and (+2/+1) 0.30 eV below HSE06's conduction-band bottom. Not all of that study's levels are settled.", "At a charge of +4, with two unpaired electrons and 81% of the atoms' spin on three W, it has 5 O at 1.77 to 2.15 Å, and one O atom has moved 0.8 Å towards it. At a charge of +3, with three unpaired electrons and 78% of the atoms' spin on three W, it has 4 O at 1.80 to 2.07 Å, and one O atom has moved 0.8 Å towards it. At a charge of +5, with one unpaired electron and 73% of the atoms' spin on two W, it has 5 O at 1.74 to 2.09 Å, and one O atom has moved 0.9 Å towards it. At a charge of +6, it has 5 O at 1.74 to 2.08 Å, and one O atom has moved 0.9 Å towards it. At a charge of +1, with one unpaired electron and 51% of the atoms' spin on two W, it has 4 O at 1.82 to 2.08 Å.", "In DD-RSH-CAM some of the charge is in a band at a charge of 0, so that state is left out.", "At a charge of +3, DD-RSH-CAM leaves a force of 3.3 eV/Å, net of any in the perfect cell, on an atom, so that state might gain up to some tenths of an eV by relaxing.", "Where W has a partly filled d or f shell, its levels are less sure, since its structures and spins come from semilocal functionals, and a hybrid too can misplace such a shell. At a charge of +1 the host's own atoms have taken moments in the hybrid, which the runs without spin lack. That can make it far too stable, so these levels and energies can't be trusted. At a charge of +6 the correction for the cell's size is 4.4 eV. It takes the charge as a point, and hasn't been tested here at so high a charge, so what rests on that state is less sure than usual.", "These further numbers aren't settled. A state at a charge of 0 isn't counted, since some of the charge is in a band. If it is counted, then by DD-RSH-CAM's own states, at +6, +5, +4, +3, +2, +1 and 0, (+1/0) lies 1.06 eV inside the conduction band. The energy of so spread an electron depends on the cell. At its one k-point, the perfect crystal's lowest empty level lies 0.00 eV above the conduction-band bottom, and the electron gains up to 0.42 eV by exchange with itself.", "In r²SCAN another spin lay about as low at a charge of +1. The hybrid may not have been run with that spin, so such a charge may be more stable than it seems here."], "on_the_method": {"known_error": "This sort of defect wasn't checked systematically, but donors' levels deeper than 0.1 eV were 0.4 eV from measured ones on average, and anion vacancies' 0.2 eV."}}, "run_times": {"this_property": ["Our DFT code, r²SCAN DFPT permittivity and Born charges with their ground state (60 atoms, 12 k-points, further k-points of its own for the field's response): 78 s on 16 vCPUs (AMD EPYC).", "Our DFT code, RPA@r²SCAN dielectric matrix at one q-point with its ground state (60 atoms, 2 k-points, 3,315 empty bands, 100 eV screening cutoff): 6.2 min on 16 vCPUs (AMD EPYC).", "Our DFT code, DD-RSH-CAM single point (60 atoms, 8 k-points): 3.9 min on 32 vCPUs (AMD EPYC).", "Our DFT code, DD-RSH-CAM's screened stand-in single point with band energies (60 atoms, 8 k-points, bands at 2 k-points): 4.7 min on 32 vCPUs (AMD EPYC).", "Our DFT code, r²SCAN single point (60 atoms, 12 k-points): 30 s on 4 vCPUs (AMD EPYC).", "Our DFT code, HSE06 single point with band energies (60 atoms, 8 k-points, bands at 2 k-points): 3.2 min on 32 vCPUs (AMD EPYC).", "Our DFT code, r²SCAN single point with band energies (60 atoms, 30 k-points, bands at 4 k-points): 20 s on 16 vCPUs (AMD EPYC).", "Our DFT code, r²SCAN DFPT Γ-point phonons, permittivity and Born charges with their ground state (60 atoms, 12 k-points, further k-points of its own for the field's response): 6.3 min on 16 vCPUs (AMD EPYC).", "pydefect, finite-size charge corrections, 32 runs: 2 to 4 s each on 4 vCPUs, summing to 89 s.", "Its runs, timed or not, include those on the perfect crystal, and the semilocal search for the defect's structures."]}}